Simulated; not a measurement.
{"formula": "Ba2Sc2Mg15", "space_group": "R-3m", "property": "Bader charges", "method": {"name": "r²SCAN, with Bader's analysis of the density", "program": "our DFT code", "known_error": "In our tests on over 100 crystals, our DFT code's and VASP's mean charges of an element differed by 0.01 e in the median, and by about 0.3 e at most, in perchlorates, where our DFT code's match a calculation with all the electrons."}, "notes": ["A Bader charge is not an oxidation state: in a salt it's usually smaller, and in an alloy it also counts how the atoms share the space.", "Our own script averages the atoms' charges, and gives any maximum of the density on a bond between two like atoms of a non-metal or metalloid to those atoms.", "Electrons between the atoms, as in an electride, count as an atom's unless the density has a maximum there.", "The remaining notes are on the crystal's structure and ground state.", "r²SCAN can give a metal moments that are too large, or that the real one lacks, and can choose the wrong order."], "caution": "Some of these results are doubtful; see the notes after them.", "values": {"mean_charges_e": {"Ba": 1.06, "Sc": 0.7, "Mg": null}, "mean_basin_volumes_Å3": {"Ba": 32.7, "Sc": 21.3, "Mg": 25.2}, "electrons_outside_the_atoms_per_formula_unit": null}, "structure": {"cell": {"a": 10.71, "c": 15.515}, "sites": [["Ba", "6c", 0, 0, 0.3393], ["Sc", "6c", 0, 0, 0.0966], ["Mg", "9d", 0.5, 0, 0.5], ["Mg", "18f", 0.2865, 0, 0], ["Mg", "18h", 0.1652, 0.8348, 0.1821]], "relaxed_in": "r²SCAN", "starting_structure": "a calculated one from the Alexandria database"}, "ground_state": {"method": "r²SCAN", "program": "our DFT code", "energy_above_hull_meV_per_atom": 27, "magnetic_order": "ferromagnetic", "kind_of_order_is_decided_in_this_method": false}, "notes_on_the_results": {"notes": ["The density has maxima away from the nuclei, whose 2.67 electrons per formula unit belong to no atom.", "Some are so faint that a small change of the density could remove them. Mg has −0.06 e with them and about −0.23 without, so its charge is not settled.", "The basins leave out 5% of the cell, where the density is under 0.001 electrons per bohr³ or belongs to no atom.", "The remaining notes are on the crystal's structure and ground state.", "The magnetic order is undecided, since the lowest states are too close to rank with confidence."]}, "run_times": {"this_property": ["Our DFT code, r²SCAN single point with Bader charges (19 atoms, 6×6×6 k-mesh, spin-polarised): 66 s on 16 vCPUs (AMD EPYC)."]}}